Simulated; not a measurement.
{"material": "amorphous SiO₂/largely crystalline HfO₂ with an oxide layer of 50% Ge and 50% Tl", "family": "dipole layers between amorphous silica and largely crystalline hafnia", "design": {"dopant": "Tl", "codopant": "Ge", "share": 50}, "added_cations_1e14_per_cm2": {"Ge": 3.63, "Tl": 3.63}, "method": "Learned potentials made this structure. NEP89 quenched the two films, and PET-MAD relaxed them, and then, with every mass set to 25 u, melted the middle of the stack at 5000 K, held it at 3200 K for 4.5 ps, cooled it to 1400 K in 9 ps and then to 100 K, and relaxed it. r²SCAN at 500 eV (PAW, Γ point, dipole correction) then relaxed it for up to 12 steps, towards 0.12 eV/Å. Atoms tagged 0 stayed where the potentials put them, and those tagged 2 moved as one body. The undoped stacks' and crystalline oxides' values were calculated beforehand in the DFT code, with the same PAW files. A threshold shift is the vacuum step of a blank, which is the same stack with a layer of HfO₂, less this stack's.", "check_against_measurements": "This method missed its check: for six elements, differences between mean shifts were 0.32 V off, where 0.25 was allowed and predicting no change gives 0.44. That supports a large change's direction, and not its size. The other quantities are unchecked. No measured shift was compared for Ge. No measured shift was compared for Tl.", "limits": "There is no silicon channel, gate metal or fixed charge, and the layer was put at the interface by hand. The potentials have no explicit long-range electrostatics. PET-MAD's energies favour large dipoles more than r²SCAN's do, so it probably exaggerates differences between layers. The slab's free faces can set its gap. The melt's height is fixed by an assumed volume for each oxide, which the added thickness mostly repeats.", "note": "This is one small glass. Its step scatters from glass to glass by 0.6 to 1.2 V, depending on the layer, so only the mean of many is a prediction. A state's shares are as the DFT code divides it among the atoms, and another division would give other shares.", "zero_of_the_shifts": "The blank only adds HfO₂ to HfO₂, which should shift nothing, yet its vacuum step lies 0.26 ± 0.05 V from that of the stack with no layer, for an unknown cause. So the zero of these shifts is unsure by about that much, and those from the blank were mostly more negative than the measured ones.", "threshold_shift_of_all_cells_V": {"mean": -0.809, "standard_error": 0.084, "cells": 128, "mean_from_the_stack_with_no_layer": -0.544}, "r2SCAN": {"vacuum_step_hafnia_less_silica_eV": 0.113, "slab_gap_eV": 3.848, "highest_filled_state_shares": {"O": 0.66, "Si": 0.0, "Hf": 0.02, "Tl": 0.31, "Ge": 0.01}, "lowest_empty_state_shares": {"O": 0.6, "Si": 0.3, "Hf": 0.0, "Tl": 0.1, "Ge": 0.0}, "threshold_shift_V": -1.53, "largest_force_left_eV_per_angstrom": 0.119, "dopants": {"Ge": {"effective_coordination_number": 4.08, "oxygen_bond_angstrom": 1.769, "share_of_its_oxygens_on_Si": 0.4, "share_of_its_oxygens_on_Hf": 0.53}, "Tl": {"effective_coordination_number": 4.82, "oxygen_bond_angstrom": 2.764, "share_of_its_oxygens_on_Si": 0.45, "share_of_its_oxygens_on_Hf": 0.7}}, "Si_O_Si_bridges": 43, "oxygens_on_one_Si": 10, "O_O_bonds": 0}, "structure_from_the_learned_potentials": {"cell_angstrom": [10.5, 10.5, 29.0], "elements": "O O O O O O Si O O O O O Si Si O O Si O O Si O O Si Si O O O Si O Si Si O O O O O Si O O O Si O O Si Si Si O Si Si Si Si Si O O Si Si O O O O O Si O O Si O O O O O O O Hf O Hf Hf O Hf Hf Hf O Hf O O O O O O O Hf Hf O Hf Hf O O O O Hf O O O Hf O O O O Hf O O O O O Hf O O O Hf Hf Hf O Hf O O O Hf Hf O O O O O O O O O O Hf Hf O O O Hf O O Tl O Tl O O O Tl O O Ge Ge O Ge Tl O Ge O", "tags": "110111010000111101000011111101010110011010100010111110011111100110000001211121212222122121212111212211212112111221112111122221221122122221211122111111111111111111", "positions_angstrom": [[4.937, 2.668, 15.78], [3.261, 8.763, 12.546], [5.738, 10.232, 6.238], [7.361, 7.28, 12.703], [6.586, 4.465, 13.976], [5.131, 1.879, 9.895], [6.43, 6.566, 7.466], [0.837, 8.198, 11.88], [1.25, 0.537, 7.351], [0.655, 1.933, 5.23], [3.642, 8.702, 6.676], [6.142, 5.999, 8.988], [7.394, 3.694, 12.821], [4.951, 6.593, 9.998], [7.492, 0.63, 10.913], [6.85, 8.537, 14.921], [0.728, 7.141, 7.867], [2.307, 1.729, 9.446], [9.621, 7.134, 5.32], [8.644, 1.46, 8.205], [10.139, 5.967, 7.624], [3.02, 0.403, 5.558], [3.631, 5.189, 12.468], [8.829, 0.038, 11.648], [9.167, 6.979, 10.77], [5.732, 9.527, 12.718], [10.033, 8.883, 15.638], [1.779, 8.543, 13.117], [0.461, 9.756, 5.125], [4.554, 9.105, 11.668], [0.999, 1.764, 8.387], [4.284, 5.433, 10.952], [2.16, 6.698, 7.214], [0.802, 7.541, 9.437], [7.635, 2.416, 9.103], [4.944, 6.432, 6.751], [1.363, 0.512, 5.734], [10.049, 1.417, 9.061], [8.321, 9.688, 12.942], [7.773, 0.113, 7.979], [3.826, 0.963, 9.574], [8.379, 9.39, 5.808], [6.579, 2.944, 11.646], [7.14, 9.61, 6.866], [4.124, 10.233, 6.615], [3.674, 7.267, 7.387], [8.265, 2.602, 13.648], [10.28, 2.947, 6.215], [10.343, 8.101, 10.638], [8.6, 6.387, 12.186], [0.466, 10.165, 15.272], [6.697, 1.962, 10.371], [8.191, 4.828, 11.962], [0.056, 8.493, 7.271], [9.87, 8.713, 5.819], [7.046, 8.746, 13.332], [9.845, 1.204, 12.22], [9.596, 9.555, 10.582], [4.213, 6.376, 13.422], [4.302, 9.731, 19.153], [10.082, 1.021, 14.891], [9.252, 5.818, 6.268], [8.962, 2.128, 6.753], [5.299, 7.862, 10.938], [9.795, 2.048, 13.654], [9.746, 4.379, 5.624], [3.961, 7.389, 8.982], [6.796, 8.162, 7.529], [7.65, 5.815, 6.673], [4.055, 0.388, 8.109], [0.745, 3.134, 7.531], [3.966, 10.27, 10.673], [5.214, 6.645, 22.345], [8.765, 6.851, 20.261], [5.304, 0.672, 18.247], [0.699, 5.406, 14.208], [5.214, 2.761, 23.818], [7.222, 7.962, 19.494], [3.464, 4.057, 23.448], [1.454, 0.34, 18.427], [1.714, 2.762, 23.82], [6.965, 9.308, 23.446], [10.464, 0.278, 22.06], [6.964, 2.807, 21.864], [7.128, 1.795, 18.222], [5.217, 8.013, 23.816], [5.214, 10.454, 23.87], [0.438, 4.208, 17.948], [3.462, 2.806, 21.863], [1.75, 5.534, 18.605], [3.464, 9.308, 23.446], [8.704, 9.354, 20.18], [6.962, 4.057, 23.448], [10.465, 3.109, 19.695], [10.239, 9.681, 18.252], [9.953, 6.043, 15.729], [3.464, 0.279, 22.056], [1.691, 9.315, 19.736], [8.712, 6.644, 22.346], [10.468, 8.058, 21.86], [1.64, 6.82, 20.238], [8.725, 1.636, 20.292], [10.464, 9.305, 23.447], [1.683, 1.595, 20.179], [3.465, 5.53, 22.059], [9.869, 6.334, 13.13], [5.18, 1.962, 20.088], [1.714, 6.643, 22.344], [6.835, 9.828, 18.673], [0.565, 7.153, 17.958], [8.789, 4.123, 19.656], [8.715, 8.012, 23.817], [8.714, 10.454, 23.875], [7.12, 3.109, 19.768], [3.296, 6.93, 18.169], [4.848, 5.502, 15.867], [10.465, 2.805, 21.866], [8.64, 0.319, 18.797], [10.35, 8.159, 19.696], [3.285, 2.841, 19.739], [8.534, 7.688, 17.851], [5.215, 1.394, 22.345], [3.465, 8.057, 21.861], [1.714, 5.203, 23.871], [5.214, 5.203, 23.872], [4.98, 5.789, 17.963], [1.714, 1.394, 22.348], [8.716, 2.763, 23.821], [5.995, 7.534, 17.509], [3.502, 4.369, 18.376], [8.71, 5.203, 23.874], [6.963, 5.53, 22.058], [1.701, 4.162, 20.147], [6.968, 8.058, 21.86], [1.714, 8.012, 23.815], [6.967, 0.282, 22.058], [1.715, 10.453, 23.873], [3.403, 8.158, 19.773], [10.463, 4.057, 23.45], [10.351, 1.627, 18.289], [5.291, 7.029, 20.039], [6.215, 4.591, 18.837], [8.716, 1.395, 22.349], [10.462, 5.53, 22.06], [1.806, 7.325, 14.192], [8.647, 4.097, 16.782], [0.2, 3.403, 13.785], [4.019, 0.778, 14.481], [3.302, 1.513, 18.172], [2.279, 5.41, 15.594], [4.079, 3.844, 13.312], [2.037, 2.839, 16.163], [5.33, 10.302, 16.429], [1.552, 0.03, 16.407], [5.614, 8.604, 16.171], [3.432, 6.62, 14.999], [1.262, 9.868, 13.872], [5.094, 4.037, 14.799], [0.441, 4.2, 10.809], [4.01, 8.153, 15.581], [9.84, 7.488, 16.712], [2.01, 5.175, 12.464]]}, "structure_after_r2SCAN": {"cell_angstrom": [10.5, 10.5, 29.0], "elements": "O O O O O O Si O O O O O Si Si O O Si O O Si O O Si Si O O O Si O Si Si O O O O O Si O O O Si O O Si Si Si O Si Si Si Si Si O O Si Si O O O O O Si O O Si O O O O O O O Hf O Hf Hf O Hf Hf Hf O Hf O O O O O O O Hf Hf O Hf Hf O O O O Hf O O O Hf O O O O Hf O O O O O Hf O O O Hf Hf Hf O Hf O O O Hf Hf O O O O O O O O O O Hf Hf O O O Hf O O Tl O Tl O O O Tl O O Ge Ge O Ge Tl O Ge O", "tags": "110111010000111101000011111101010110011010100010111110011111100110000001211121212222122121212111212211212112111221112111122221221122122221211122111111111111111111", "positions_angstrom": [[5.172, 2.787, 15.708], [3.379, 8.831, 12.509], [5.738, 10.232, 6.238], [7.473, 7.374, 12.655], [6.693, 4.631, 13.854], [5.156, 1.936, 9.857], [6.43, 6.566, 7.466], [0.948, 8.316, 11.801], [1.25, 0.537, 7.351], [0.655, 1.933, 5.23], [3.642, 8.702, 6.676], [6.142, 5.999, 8.988], [7.474, 3.824, 12.711], [4.98, 6.623, 9.992], [7.574, 0.746, 10.866], [7.021, 8.69, 14.845], [0.728, 7.141, 7.867], [2.326, 1.745, 9.421], [9.621, 7.134, 5.32], [8.644, 1.46, 8.205], [10.139, 5.967, 7.624], [3.02, 0.403, 5.558], [3.706, 5.261, 12.458], [8.94, 0.168, 11.569], [9.211, 7.136, 10.69], [5.868, 9.604, 12.627], [10.164, 9.057, 15.482], [1.88, 8.664, 13.046], [0.461, 9.756, 5.125], [4.661, 9.162, 11.626], [0.999, 1.764, 8.387], [4.339, 5.464, 10.936], [2.16, 6.698, 7.214], [0.866, 7.588, 9.407], [7.632, 2.467, 9.026], [4.944, 6.432, 6.751], [1.363, 0.512, 5.734], [10.048, 1.421, 9.049], [8.46, 9.793, 12.852], [7.773, 0.113, 7.979], [3.856, 1.005, 9.559], [8.379, 9.39, 5.808], [6.621, 3.079, 11.555], [7.14, 9.61, 6.866], [4.124, 10.233, 6.615], [3.674, 7.267, 7.387], [8.32, 2.703, 13.519], [10.28, 2.947, 6.215], [10.423, 8.216, 10.589], [8.699, 6.49, 12.098], [0.598, 10.338, 15.138], [6.726, 2.049, 10.326], [8.28, 4.938, 11.837], [0.056, 8.493, 7.271], [9.87, 8.713, 5.819], [7.192, 8.855, 13.257], [9.945, 1.351, 12.118], [9.714, 9.686, 10.505], [4.283, 6.476, 13.36], [4.434, 9.905, 18.971], [10.175, 1.164, 14.775], [9.252, 5.818, 6.268], [8.962, 2.128, 6.753], [5.374, 7.913, 10.878], [9.864, 2.193, 13.556], [9.746, 4.379, 5.624], [3.961, 7.389, 8.982], [6.796, 8.162, 7.529], [7.65, 5.815, 6.673], [4.055, 0.388, 8.109], [0.745, 3.134, 7.531], [4.047, 10.319, 10.643], [5.37, 6.817, 22.179], [8.918, 7.021, 20.089], [5.459, 0.853, 18.086], [0.778, 5.546, 14.198], [5.369, 2.933, 23.652], [7.37, 8.148, 19.369], [3.619, 4.229, 23.282], [1.611, 0.507, 18.278], [1.87, 2.934, 23.654], [7.121, 9.48, 23.28], [10.62, 0.451, 21.894], [7.119, 2.98, 21.698], [7.294, 1.957, 18.054], [5.372, 8.186, 23.65], [5.369, 10.626, 23.704], [0.614, 4.337, 17.751], [3.618, 2.979, 21.697], [1.896, 5.696, 18.42], [3.62, 9.48, 23.28], [8.869, 9.533, 20.022], [7.117, 4.23, 23.282], [10.618, 3.268, 19.521], [10.401, 9.836, 18.084], [9.997, 6.252, 15.598], [3.62, 0.452, 21.89], [1.84, 9.486, 19.58], [8.868, 6.816, 22.18], [10.623, 8.23, 21.693], [1.784, 6.99, 20.067], [8.891, 1.803, 20.124], [10.62, 9.477, 23.281], [1.838, 1.769, 20.005], [3.621, 5.702, 21.893], [10.006, 6.404, 12.983], [5.333, 2.123, 19.915], [1.869, 6.816, 22.178], [6.965, 10.009, 18.554], [0.689, 7.31, 17.793], [8.941, 4.275, 19.419], [8.87, 8.185, 23.651], [8.869, 10.626, 23.709], [7.279, 3.253, 19.614], [3.433, 7.11, 18.02], [4.964, 5.653, 15.776], [10.62, 2.977, 21.7], [8.793, 0.473, 18.635], [10.509, 8.324, 19.547], [3.437, 3.018, 19.578], [8.639, 7.912, 17.701], [5.371, 1.566, 22.179], [3.621, 8.229, 21.695], [1.869, 5.375, 23.705], [5.369, 5.376, 23.706], [5.126, 5.97, 17.893], [1.869, 1.566, 22.181], [8.871, 2.935, 23.654], [6.126, 7.694, 17.377], [3.656, 4.541, 18.218], [8.866, 5.376, 23.708], [7.118, 5.702, 21.892], [1.845, 4.333, 19.975], [7.123, 8.23, 21.694], [1.869, 8.184, 23.649], [7.122, 0.454, 21.892], [1.87, 10.625, 23.707], [3.541, 8.34, 19.618], [10.618, 4.23, 23.284], [10.511, 1.781, 18.121], [5.429, 7.189, 19.88], [6.34, 4.743, 18.748], [8.872, 1.567, 22.183], [10.617, 5.702, 21.894], [1.891, 7.46, 14.13], [8.753, 4.242, 16.69], [0.249, 3.555, 13.687], [4.232, 0.942, 14.298], [3.449, 1.702, 17.999], [2.36, 5.602, 15.586], [4.182, 3.937, 13.31], [2.266, 2.975, 16.015], [5.474, 10.459, 16.274], [1.706, 0.204, 16.247], [5.745, 8.759, 16.054], [3.542, 6.765, 14.945], [1.388, 10.034, 13.736], [5.251, 4.179, 14.754], [0.545, 4.283, 10.843], [4.152, 8.323, 15.428], [9.944, 7.697, 16.589], [2.095, 5.254, 12.452]]}, "run_times": ["melt and quench of 2 cells with the learned potential PET-MAD, 64 runs (162 atoms): 2,270 to 5,699 s each on 4 vCPUs (AMD EPYC, Intel Xeon).", "r²SCAN relaxation, 128 runs (162 atoms): 89 to 699 s each on 16 vCPUs (AMD EPYC, Intel Xeon).", "HSE06 single point, 4 runs (162 atoms): 408 to 1,136 s each on 16 vCPUs (AMD EPYC, Intel Xeon)."]}